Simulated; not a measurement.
{"formula": "Sn2P2Se6", "space_group": "P2_1/c", "property": "an insulator's gap by self-consistent GW, with excitons in the screening", "method": {"name": "QSGW with the vertex, starting from the crystal as relaxed in r²SCAN+rVV10", "program": "VASP 6.6.1; our DFT code", "as_run": ["QSGW with the vertex, by VASP on top of our DFT code's G₀W₀, on the structure that r²SCAN+rVV10 relaxed in our DFT code, without spin–orbit coupling or phonons. Starting from HSE06, the levels and orbitals are iterated in both G and the screening, first plainly and then with the attraction between electrons and holes in the screening."], "by_quantity": ["band gap, least direct gap: QSGW with the vertex"], "in_general": "Quasiparticle self-consistent GW, with a vertex that adds the attraction between electrons and holes to its screening, and so removes most of plain QSGW's excess. A like method missed measured gaps by 0.3 eV on average over 101 crystals (Großmann and colleagues, 2025). Spin–orbit coupling and phonons, which both narrow gaps, are left out. Our DFT code calculates the first step and VASP the further cycles. Our own scripts extrapolate the first step in plane waves and k-points, add the cycles' change, corrected for their coarse mesh, and interpolate onto denser bands.", "caveats": ["The vertex's step is from 2 k-points, with 74 filled bands and 67 empty ones. The numerical error is about ±0.16 eV, its largest part from the vertex's bands and cycles."]}, "notes": ["QSGW with the vertex, by VASP on top of our DFT code's G₀W₀, on the structure that r²SCAN+rVV10 relaxed in our DFT code, without spin–orbit coupling or phonons. Starting from HSE06, the levels and orbitals are iterated in both G and the screening, first plainly and then with the attraction between electrons and holes in the screening.", "The attraction between electrons and holes makes the electrons screen more strongly, and that is what narrows the gap."], "structure": {"cell": {"a": 6.852, "b": 7.673, "c": 11.909, "beta": 124.36}, "sites": [["Sn", "4e", 0.2482, 0.128, 0.2891], ["P", "4e", 0.1224, 0.6062, 0.0673], ["Se", "4e", 0.1048, 0.1881, 0.9412], ["Se", "4e", 0.2912, 0.6985, 0.9646], ["Se", "4e", 0.3783, 0.0065, 0.7669]], "relaxed_in": "r²SCAN+rVV10", "starting_structure": "a measured one from the Crystallography Open Database"}, "values": {"band_gap_by_QSGW_with_the_vertex_in_eV": 2.08, "least_direct_gap_by_QSGW_with_the_vertex_in_eV": 2.22}, "notes_on_the_results": {"notes": ["Band gap by QSGW with the vertex: 2.08 eV, indirect, from a point near k = (0, 0.3, 0) to a point near k = (0.42, 0.03, −0.76). The least direct gap is 2.22 eV, at a point near k = (0.43, 0.02, −0.7). Here k is in the reciprocal axes of the conventional cell.", "Between the two edge states HSE06 gives a gap of 1.71 eV, one step of GW from it gives 2.10, QSGW gives 2.24 and QSGW with the vertex gives 2.08.", "Spin–orbit coupling narrows r²SCAN's gap by 0.03 eV, which isn't included."], "on_the_method": {"uncertainty_of_the_calculation": {"band gap": "0.16 eV"}}}, "run_times": {"this_calculation": ["Our DFT code, G₀W₀@HSE06 quasiparticle energies with their ground state (20 atoms, 4 k-points, 1,308 bands, 100 eV screening cutoff): 50 s on 16 vCPUs (Intel Xeon).", "Our DFT code, G₀W₀@HSE06 quasiparticle energies with their ground state (20 atoms, 16 k-points, 1,308 bands, 100 eV screening cutoff): 2.5 min on 60 vCPUs (AMD EPYC).", "Our DFT code, G₀W₀@r²SCAN quasiparticle energies with their ground state, 2 runs (20 atoms, 2 k-points): 54 s (1,308 bands, 100 eV screening cutoff) and 79 s (1,413 bands, 105 eV screening cutoff) on 4 vCPUs (AMD EPYC).", "Our DFT code, G₀W₀@r²SCAN quasiparticle energies with their ground state (20 atoms, 2 k-points, 2,637 bands, 165 eV screening cutoff): 36 s on 16 vCPUs (AMD EPYC).", "Our DFT code, G₀W₀@r²SCAN quasiparticle energies with their ground state (20 atoms, 2 k-points, 5,070 bands, 260 eV screening cutoff): 2.5 min on 60 vCPUs (AMD EPYC).", "Our DFT code, r²SCAN+rVV10 single point with band energies, 2 runs (20 atoms, 24 k-points): 14 s (bands at 2 k-points) and 15 s (bands at 1 k-point) on 4 vCPUs (AMD EPYC).", "Our DFT code, r²SCAN single point (20 atoms, 24 k-points): 20 s on 4 vCPUs (AMD EPYC).", "Our DFT code, r²SCAN single point (20 atoms, 72 k-points): 13 s on 16 vCPUs (AMD EPYC).", "Our DFT code, r²SCAN single point with band energies, 3 runs (20 atoms, 24 k-points): from 14 s (bands at 44 k-points) to 22 s (bands at 71 k-points) on 16 vCPUs (AMD EPYC), summing to 52 s.", "Our DFT code, r²SCAN single point with band energies (20 atoms, 24 k-points, bands at 4 k-points): 14 s on 4 vCPUs (AMD EPYC).", "Our DFT code, r²SCAN+SOC single point with band energies (20 atoms, 24 k-points, with a search for the band edges over many further k-points): 31 s on 16 vCPUs (AMD EPYC)."]}}